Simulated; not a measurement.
{"formula": "Pt2Si3", "space_group": "P6_3/mmc", "property": "plasma frequency and Fermi velocity", "method": {"name": "r²SCAN", "program": "The DFT code and BoltzTraP2 26.3.1", "known_error": "In our tests on 28 metals, its plasma frequencies missed the measured ones by 13% in the median and were mostly too high, most of all in the magnets Fe and FeSn, at 1.7 and 2.6 times the measured."}, "notes": ["BoltzTraP2 interpolated the bands from 132 irreducible k-points. The sums over the Fermi surface are at 300 K, without spin–orbit coupling. The plasma frequency is Drude's, unscreened. All electrons are taken to have one mean free path λ, which isn't calculated. Correlations that make electrons heavier are left out."], "values": {"plasma_frequency_eV": 6.0, "rms_fermi_velocity_1e5_m_per_s": 9.49, "resistivity_times_mean_free_path_1e-16_ohm_m2": 13.5, "lowest_plasma_frequency_eV": 4.81, "highest_plasma_frequency_eV": 6.52, "resistivity_times_mean_free_path_along_best_axis_1e-16_ohm_m2": 11.5, "resistivity_times_mean_free_path_along_worst_axis_1e-16_ohm_m2": 20.6}, "structure": {"cell": {"a": 3.91, "c": 12.011}, "sites": [["Pt", "4f", "1/3", "2/3", 0.1369], ["Si", "2b", 0, 0, 0.25], ["Si", "4f", "1/3", "2/3", 0.5648]], "relaxed_in": "r²SCAN", "starting_structure": "a calculated one from the Materials Project"}, "ground_state": {"method": "r²SCAN", "program": "dft", "energy_above_hull_meV_per_atom": 17, "magnetic_order": "none"}, "notes_on_the_results": {"notes": ["The plasma frequency is 6.52 eV in the ab plane and 4.81 along c, with a root mean square of 6.00.", "The resistivity times λ is 11.5 × 10⁻¹⁶ Ω m² in the ab plane and 20.6 along c, with a harmonic mean of 13.5."]}, "run_times": {"this_property": ["r²SCAN single point with band energies (10 atoms, 400 k-points, bands at 57 k-points): 9 s on 4 vCPUs (AMD EPYC).", "r²SCAN single point with band energies, 2 runs (10 atoms, 400 k-points): 6 s (bands at 132 k-points) and 13 s (bands at 320 k-points) on 16 vCPUs.", "BoltzTraP2, band interpolation and Boltzmann transport, 2 runs (10 atoms, 8 bands): 18 s (57 irreducible k-points) and 21 s (132 irreducible k-points) on 4 vCPUs (AMD EPYC).", "Together these used 8.3 vCPU-minutes."]}}